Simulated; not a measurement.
{"formula": "NbPtAu", "space_group": "Cmcm", "property": "electric field gradients and quadrupole couplings", "method": {"name": "r²SCAN", "program": "dft", "known_error": "These runs use's own PAW data, which differ from the ground state's."}, "notes": ["The gradients are for atoms at rest. Vzz is the tensor's principal value of largest size. A coupling is the size of eQVzz/h, for the isotope's tabulated quadrupole moment Q (Stone, IAEA, INDC(NDS)-0833, 2021).", "Spin–orbit coupling is left out, which can move the gradients at and beside Pt and Au. In our tests it moved some heavy elements' by next to nothing, and Bi's in Bi₂Se₃ by over half.", "We haven't compared a gradient at Pt with measurement, so the known error doesn't cover it."], "caution": "Some of these results are doubtful; see the notes after them.", "values": {"sites": {"Nb": {"Vzz_1e21_V_per_m2": 1.1, "asymmetry": 0.83, "isotope": "93Nb", "quadrupole_coupling_size_MHz": 8.53, "highest_NQR_line_MHz": 1.34}, "Pt": {"Vzz_1e21_V_per_m2": 7.44, "asymmetry": 0.1}, "Au": {"Vzz_1e21_V_per_m2": 5.46, "asymmetry": 0.63, "Vzz_axis": "along c", "isotope": "197Au", "quadrupole_coupling_size_MHz": 72.3, "highest_NQR_line_MHz": 38.5}}}, "structure": {"cell": {"a": 2.815, "b": 15.056, "c": 4.667}, "sites": [["Nb", "4c", 0, 0.107, 0.25], ["Pt", "4c", 0, 0.4482, 0.25], ["Au", "4c", 0, 0.7799, 0.25]], "relaxed_in": "r²SCAN", "starting_structure": "a guess, made by putting other elements into another crystal's structure, and relaxing or resizing it with learned potentials"}, "ground_state": {"method": "r²SCAN", "program": "dft", "energy_above_hull_meV_per_atom": 15, "magnetic_order": "none"}, "notes_on_the_results": {"notes": ["By Löwdin's projections in the DFT code, Au's d orbitals hold 9.60 electrons, and dxy + dx²−y² − (dxz + dyz)/2 − dz² is +0.01, with z along the axis of Vzz. These counts move charge from anions to cations, so they compare only between sites with like neighbours, and to about 0.03 electron. A positive imbalance makes Vzz more positive, but uneven p orbitals, which aren't counted, often outweigh it.", "The gradient at Pt is what is left of large parts that cancel.", "The gradient at Au is less sure than the known error says. Those of linear gold(I) were 11 to 38% too small, and those of square-planar gold(III) up to 1.9 mm/s off, most of all where the measured one is near zero.", "At Nb and Pt, a coarser mesh of k-points may change the gradient by up to a quarter, or by 0.04 × 10²¹ V/m² where it is small.", "Where the asymmetry is near 1, Vzz's sign and axis say little.", "The remaining notes are on the crystal's structure and ground state.", "The crystal lies 15 meV per atom above another structure of this formula, one from our own calculations in space group C2/m."]}, "run_times": {"this_property": ["r²SCAN single point with electric field gradients (6 atoms, 4,160 k-points): 2.6 min on 4 vCPUs (Intel Xeon).", "r²SCAN single point with electric field gradients on a coarser k-mesh as a check (6 atoms, 2,000 k-points): 69 s on 4 vCPUs (Intel Xeon).", "r²SCAN single point (6 atoms, 972 k-points): 24 s on 4 vCPUs (AMD EPYC).", "Together these used 17 vCPU-minutes."]}}